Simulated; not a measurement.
{"material": "P6/mmm TaB₂(10-12) on Ccce AuSn₄(001)", "family": "joints between two conductors", "design": {"substrate": "AuSn4", "film": "TaB2", "fit": 1}, "method": "One abrupt interface between two stoichiometric slabs in vacuum, at 0 K, with the film strained to the substrate. Indices are on the axes of each space group's standard setting. Each crystal was relaxed beforehand in r²SCAN+rVV10 in VASP. The learned potential PET-MAD ranked its faces and endings, and with D3 chose the arrangement, and but for magnetic metals and some other magnets set the film's thinning and inner displacements and each slab's far face, which DFT holds as they are. r²SCAN+rVV10 in our DFT code (PAW, 480 eV, dipole correction) relaxed up to 6 Å on each side of the interface, and the same atoms of each slab alone, for up to three pairs of endings. The values are those of the pair with the highest work of separation less the cost of its two cuts, which is the potential's less what the bare slabs gain in DFT.", "check_against_measurements": {"summary": "The works were compared with published values for 30 pairs. The 6 pairs of solid elements, whose values rest on estimated surface energies, were 0.27 J/m² off (root mean square), but the 24 of a metal on a carbide, nitride or boride, mostly measured as liquid drops and then raised by 28% (the median by which the solid metals' calculated surface energies exceed their liquids' measured surface tensions), were 1.3 J/m² too high on average, and their differences hardly beat predicting none (1.15 against 1.26 J/m²). The work functions of 41 faces, nearly all of elements, were 0.31 eV off, and 0.11 eV too low on average. Works between other compounds, and the distance, are unchecked. About a fifth of the library was added after this comparison: most of its magnets, ordered alloys and semimetals, every crystal of over 24 atoms, and those with Pr, Nd or a noble gas.", "properties": {"work of separation": {"bar": "missed, with an error in a change of 1.18 J/m², against a bar of 0.45 and 1.44 for predicting no change", "least_change_taken_as_resolved": "1.45 J/m²"}, "contact potential": {"bar": "missed, with an error in a change of 0.41 eV, against a bar of 0.30 and 0.82 for predicting no change", "least_change_taken_as_resolved": "0.45 eV"}}}, "warnings": ["Nothing tests how far the two crystals would react in time, or whether this interface could be grown. Other faces, endings or oxygen contents can give very different values."], "caution": "Some of these results are doubtful; see the notes after them.", "substrate": {"formula": "AuSn4", "space_group": "Ccce", "lattice_lengths_A": [6.533, 11.803, 6.516], "face": "(001)", "cells_in_the_ending": 1, "outer_planes_before_relaxing": "Sn₂, Au at 1.1 Å, Sn₂ at 2.2 Å", "on_the_relaxed_bare_face": "each element's outermost atom lies at a depth of 0.0 Å for Sn and 1.3 Å for Au", "bare_work_function_eV": 4.27}, "film": {"formula": "TaB2", "space_group": "P6/mmm", "lattice_lengths_A": [3.082, 3.082, 3.31], "face": "(10-12)", "cells_in_the_ending": 1, "outer_planes_before_relaxing": "Ta, B at 0.5 Å, B at 0.9 Å, Ta at 1.4 Å", "on_the_relaxed_bare_face": "each element's outermost atom lies at a depth of 0.0 Å for B and 0.1 Å for Ta", "note": "The lattice lengths are the unstrained crystal's, and the bare levels the strained film's.", "bare_work_function_eV": 4.26}, "fit": "4 cells of TaB₂(10-12) on 2 of AuSn₄(001), with [10-1-1] along [100], in 77.1 Å² and 136 atoms; the film is strained by +4.0% and −4.3% in the plane and +0.8% along its normal", "values": {"work_of_separation_J_per_m2": 2.49, "shortest_distance_across_A": 2.55, "contact_potential_eV": -0.0}, "standard_errors": {}, "definitions": {"work_of_separation_J_per_m2": "The energy to part the interface into two relaxed slabs, with the film still strained.", "shortest_distance_across_A": "The shortest distance between an atom of the substrate and one of the film.", "contact_potential_eV": "The film's work function less the substrate's, on the bare faces that join."}, "search": ["the learned potential PET-MAD, with D3's dispersion, relaxed 32 placings of 2 pairs of endings, and has a work of separation of 2.66 J/m² for this one", "AuSn₄ ends, before relaxing and in one cell of its face, in Sn₂, Au at 1.1 Å, Sn₂ at 2.2 Å", "TaB₂ ends, before relaxing and in one cell of its face, in Ta, B at 0.5 Å, B at 0.9 Å, Ta at 1.4 Å"], "other_endings": ["in the same DFT with TaB₂ ending in B, B at 0.5 Å, Ta at 0.9 Å, B at 1.4 Å, which ranks 1.17 J/m² behind: contact potential +0.68 eV and work of separation 1.37 J/m², with a bare work function of 4.95 eV for TaB₂ and B–Sn nearest across (its joined cell's furthest atom, of Sn, moved 1.12 Å)"], "bonding": "shortest distance across 2.55 Å (B–Sn, the film's atom first); contacts within 1.17 times their covalent radii and 0.7 Å of both atoms' shortest: B–Sn 1.3 per nm² at 2.55 Å, Ta–Au 2.6 per nm² at 2.90–2.93 Å, Ta–Sn 22.0 per nm² at 2.90–3.11 Å", "structure": {"cell_A": [[6.533, 0.0, 0.0], [0.0, 11.803, 0.0], [0.0, 0.0, 38.4]], "symbols": "Sn Sn Au Sn Sn Sn Sn Au Sn Sn Sn Sn Au Sn Sn Sn Sn Au Sn Sn Sn Sn Au Sn Sn Sn Sn Au Sn Sn Sn Sn Au Sn Sn Sn Sn Au Sn Sn B B Ta B B Ta B B Ta B B Ta B B Ta B B Ta B B Ta B B Ta B B Ta B B Ta B B Ta B B Ta B B Ta B B Ta B B Ta B B Ta B B Ta B B Ta B B Ta B B Ta B B Ta B B Ta B B Ta B B Ta B B Ta B B Ta B B Ta B B Ta B B Ta B B Ta B B Ta B B Ta", "substrate_atoms": 40, "positions_from_the_learned_potential_A": [[5.28, 1.39, 7.28], [4.53, 4.51, 7.29], [3.27, 0.01, 8.5], [1.02, 1.56, 9.2], [2.25, 4.35, 9.2], [4.44, 1.58, 10.47], [5.36, 4.33, 10.46], [6.53, 0.0, 11.48], [2.2, 1.55, 12.55], [1.07, 4.36, 12.55], [5.46, 1.55, 13.65], [4.33, 4.36, 13.65], [3.22, 0.01, 14.73], [1.22, 1.73, 15.64], [2.31, 4.46, 15.86], [3.54, 1.35, 19.03], [4.29, 4.22, 18.41], [6.42, 10.25, 18.22], [0.58, 1.15, 18.41], [1.22, 4.32, 19.0], [2.02, 7.29, 7.28], [1.27, 10.41, 7.29], [0.0, 5.91, 8.5], [4.29, 7.46, 9.2], [5.52, 10.26, 9.2], [1.18, 7.48, 10.47], [2.09, 10.23, 10.46], [3.27, 5.9, 11.48], [5.46, 7.45, 12.55], [4.33, 10.26, 12.55], [2.2, 7.45, 13.65], [1.07, 10.26, 13.65], [0.06, 5.82, 14.6], [4.83, 7.57, 15.75], [5.42, 10.44, 15.66], [0.01, 7.38, 18.13], [2.16, 9.94, 16.65], [2.25, 7.15, 16.54], [3.5, 7.13, 19.06], [3.71, 10.19, 19.02], [3.61, 2.82, 31.12], [4.41, 1.34, 30.85], [2.07, 1.35, 30.28], [6.02, 1.35, 30.04], [0.28, 11.67, 29.6], [4.39, 2.82, 28.93], [1.86, 2.82, 28.48], [2.67, 1.35, 28.02], [0.2, 1.35, 27.59], [4.27, 1.35, 27.07], [5.06, 11.67, 26.62], [2.56, 2.82, 26.16], [0.08, 2.82, 25.7], [0.86, 1.35, 25.24], [4.91, 1.35, 24.73], [2.43, 1.35, 24.27], [3.22, 11.67, 23.81], [0.73, 2.82, 23.38], [4.81, 2.82, 22.84], [5.62, 1.35, 22.43], [3.13, 1.35, 21.97], [0.75, 1.35, 21.45], [1.48, 11.69, 21.1], [5.67, 11.69, 20.63], [3.61, 5.77, 31.12], [4.41, 4.3, 30.85], [2.07, 4.3, 30.28], [6.02, 4.3, 30.04], [0.28, 2.82, 29.6], [4.39, 5.77, 28.93], [1.86, 5.77, 28.48], [2.67, 4.3, 28.02], [0.2, 4.3, 27.59], [4.27, 4.3, 27.07], [5.06, 2.82, 26.62], [2.56, 5.77, 26.16], [0.08, 5.77, 25.7], [0.87, 4.3, 25.24], [4.91, 4.3, 24.73], [2.44, 4.3, 24.26], [3.22, 2.83, 23.81], [0.73, 5.77, 23.37], [4.81, 5.77, 22.83], [5.6, 4.3, 22.41], [3.12, 4.3, 21.93], [0.71, 4.29, 21.52], [1.47, 2.83, 21.1], [5.66, 2.8, 20.61], [3.61, 8.72, 31.12], [4.41, 7.25, 30.85], [2.07, 7.25, 30.28], [6.02, 7.25, 30.04], [0.28, 5.77, 29.6], [4.39, 8.72, 28.93], [1.86, 8.72, 28.48], [2.67, 7.25, 28.02], [0.2, 7.25, 27.59], [4.27, 7.25, 27.07], [5.06, 5.77, 26.62], [2.56, 8.72, 26.16], [0.08, 8.72, 25.7], [0.87, 7.25, 25.24], [4.91, 7.25, 24.72], [2.43, 7.25, 24.26], [3.22, 5.77, 23.8], [0.74, 8.72, 23.36], [4.82, 8.72, 22.83], [5.62, 7.24, 22.41], [3.12, 7.25, 21.94], [0.75, 7.25, 21.4], [1.47, 5.76, 21.08], [5.67, 5.77, 20.58], [3.61, 11.67, 31.12], [4.41, 10.2, 30.85], [2.07, 10.2, 30.28], [6.02, 10.2, 30.04], [0.28, 8.72, 29.6], [4.39, 11.67, 28.93], [1.86, 11.67, 28.48], [2.67, 10.2, 28.02], [0.2, 10.2, 27.59], [4.27, 10.2, 27.07], [5.06, 8.72, 26.62], [2.56, 11.67, 26.16], [0.08, 11.67, 25.7], [0.87, 10.2, 25.24], [4.91, 10.2, 24.73], [2.43, 10.2, 24.26], [3.22, 8.72, 23.8], [0.74, 11.67, 23.37], [4.81, 11.67, 22.84], [5.62, 10.2, 22.42], [3.12, 10.2, 21.94], [0.77, 10.2, 21.37], [1.48, 8.72, 21.08], [5.67, 8.73, 20.61]], "relaxed_positions_A": [[5.28, 1.39, 7.28], [4.53, 4.51, 7.29], [3.27, 0.01, 8.5], [1.02, 1.56, 9.2], [2.25, 4.35, 9.2], [4.44, 1.58, 10.47], [5.36, 4.33, 10.46], [6.53, 0.0, 11.48], [2.2, 1.55, 12.55], [1.07, 4.36, 12.55], [5.46, 1.55, 13.65], [4.33, 4.36, 13.65], [3.21, 0.02, 14.71], [1.2, 1.74, 15.62], [2.35, 4.42, 15.87], [3.51, 1.39, 19.12], [4.33, 4.24, 18.36], [6.39, 10.25, 18.2], [0.56, 1.14, 18.38], [1.25, 4.35, 18.95], [2.02, 7.29, 7.28], [1.27, 10.41, 7.29], [0.0, 5.91, 8.5], [4.29, 7.46, 9.2], [5.52, 10.26, 9.2], [1.18, 7.48, 10.47], [2.09, 10.23, 10.46], [3.27, 5.9, 11.48], [5.46, 7.45, 12.55], [4.33, 10.26, 12.55], [2.2, 7.45, 13.65], [1.07, 10.26, 13.65], [0.05, 5.8, 14.62], [4.82, 7.57, 15.72], [5.41, 10.44, 15.64], [0.02, 7.41, 18.11], [2.13, 9.98, 16.64], [2.23, 7.17, 16.48], [3.53, 7.16, 19.04], [3.7, 10.21, 19.04], [3.59, 2.82, 31.13], [4.39, 1.34, 30.85], [2.05, 1.34, 30.29], [6.01, 1.34, 30.05], [0.26, 11.67, 29.61], [4.38, 2.82, 28.93], [1.84, 2.82, 28.48], [2.66, 1.35, 28.03], [0.18, 1.35, 27.6], [4.25, 1.34, 27.08], [5.05, 11.67, 26.63], [2.55, 2.82, 26.17], [0.08, 2.82, 25.71], [0.85, 1.34, 25.25], [4.89, 1.35, 24.75], [2.44, 1.35, 24.28], [3.22, 11.67, 23.81], [0.73, 2.82, 23.41], [4.83, 2.82, 22.83], [5.62, 1.35, 22.43], [3.11, 1.35, 22.0], [0.75, 1.35, 21.44], [1.48, 11.69, 21.09], [5.69, 11.69, 20.63], [3.59, 5.77, 31.13], [4.39, 4.29, 30.85], [2.05, 4.3, 30.29], [6.01, 4.3, 30.05], [0.26, 2.82, 29.61], [4.38, 5.77, 28.93], [1.84, 5.77, 28.48], [2.66, 4.3, 28.03], [0.18, 4.3, 27.6], [4.25, 4.3, 27.08], [5.05, 2.82, 26.63], [2.55, 5.77, 26.17], [0.08, 5.77, 25.7], [0.85, 4.3, 25.25], [4.89, 4.3, 24.75], [2.45, 4.3, 24.25], [3.23, 2.83, 23.81], [0.72, 5.77, 23.4], [4.83, 5.77, 22.82], [5.61, 4.3, 22.42], [3.11, 4.29, 21.95], [0.7, 4.29, 21.52], [1.47, 2.83, 21.1], [5.68, 2.81, 20.6], [3.59, 8.72, 31.13], [4.39, 7.25, 30.85], [2.05, 7.25, 30.29], [6.01, 7.25, 30.05], [0.26, 5.77, 29.61], [4.38, 8.72, 28.93], [1.84, 8.72, 28.48], [2.66, 7.25, 28.03], [0.18, 7.25, 27.6], [4.25, 7.25, 27.08], [5.05, 5.77, 26.63], [2.55, 8.72, 26.17], [0.08, 8.72, 25.7], [0.85, 7.25, 25.25], [4.89, 7.25, 24.74], [2.45, 7.25, 24.26], [3.23, 5.77, 23.79], [0.73, 8.72, 23.39], [4.83, 8.72, 22.82], [5.63, 7.24, 22.41], [3.11, 7.24, 21.95], [0.75, 7.25, 21.38], [1.46, 5.76, 21.07], [5.68, 5.77, 20.57], [3.59, 11.67, 31.13], [4.39, 10.2, 30.85], [2.05, 10.2, 30.29], [6.01, 10.2, 30.05], [0.26, 8.72, 29.61], [4.38, 11.67, 28.93], [1.84, 11.67, 28.48], [2.66, 10.2, 28.03], [0.18, 10.2, 27.6], [4.25, 10.2, 27.08], [5.05, 8.72, 26.63], [2.55, 11.67, 26.17], [0.07, 11.67, 25.7], [0.86, 10.19, 25.25], [4.89, 10.2, 24.75], [2.44, 10.19, 24.27], [3.22, 8.72, 23.8], [0.74, 11.67, 23.4], [4.83, 11.67, 22.84], [5.63, 10.2, 22.42], [3.1, 10.2, 21.95], [0.77, 10.2, 21.34], [1.48, 8.71, 21.07], [5.69, 8.72, 20.6]], "largest_force_eV_per_A": 0.035}, "notes_on_the_results": {"warnings": ["The joined cell has rearranged, moving an atom of Sn in AuSn₄ by 2.4 Å, and another search could end elsewhere."]}, "run_times": ["structure search with the learned potential PET-MAD and D3 (136 atoms): 327 s on 16 vCPUs (AMD EPYC).", "r²SCAN+rVV10 relaxation of a slab in our DFT code, 5 runs (40 to 136 atoms): 84 to 1,044 s each on 16 vCPUs (AMD EPYC, Intel Xeon).", "r²SCAN+rVV10 single point of a slab in our DFT code, 5 runs (40 to 136 atoms): 105 to 376 s each on 16 vCPUs (Intel Xeon)."]}